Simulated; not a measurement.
{"formula": "Sr4GaON3", "space_group": "Pbca", "property": "band gap", "method": {"name": "HSE06, without phonons or spin–orbit coupling, but for the values that name the coupling", "program": "dft", "known_error": "In our tests on 150 semiconductors to which it gave 1 to 4 eV, HSE06 missed the measured gap by 0.3 eV on average, and was up to about 1 eV too narrow in ionic ones."}, "values": {"band_gap_eV": 2.29, "gap_type": "direct", "valence_top_at": "Γ", "conduction_bottom_at": "Γ", "least_direct_gap_eV": 2.29, "band_gap_with_spin_orbit_eV": 2.27}, "structure": {"cell": {"a": 7.317, "b": 23.614, "c": 7.379}, "sites": [["Sr", "8c", 0.0439, 0.063, 0.1424], ["Sr", "8c", 0.0302, 0.7563, 0.7407], ["Sr", "8c", 0.1161, 0.5579, 0.8496], ["Sr", "8c", 0.2171, 0.1444, 0.5147], ["Ga", "8c", 0.2243, 0.1709, -0.0076], ["O", "8c", 0.254, 0.0259, 0.5263], ["N", "8c", 0.0702, 0.1253, 0.8468], ["N", "8c", 0.1225, 0.6277, 0.1491], ["N", "8c", 0.2217, 0.2497, 0.4987]], "relaxed_in": "r²SCAN", "starting_structure": "a measured one from the Crystallography Open Database"}, "ground_state": {"method": "r²SCAN", "program": "dft", "energy_above_hull_meV_per_atom": 65, "band_gap_eV": 1.7, "magnetic_order": "none"}, "notes_on_the_results": {"notes": ["The gap with spin–orbit coupling is HSE06's, less the 0.02 eV that the coupling takes from the gap in r²SCAN on this structure."]}, "run_times": {"this_property": ["HSE06 single point (72 atoms, 9 k-points): 39 s on 32 vCPUs (AMD EPYC).", "r²SCAN+SOC single point with band energies (72 atoms, 12 k-points, with a search for the band edges over many further k-points): 2.0 min on 16 vCPUs (AMD EPYC).", "Together these used 53 vCPU-minutes.", "Of these, the runs added for a study of the band edges with spin–orbit coupling (methods run: r²SCAN+SOC) used 32 vCPU-minutes.", "A calculation may also rest on runs that weren't added for it."]}}